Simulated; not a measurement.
{"formula": "C28H26N4NiS4", "space_group": "P-1", "property": "spin–orbit splittings at the band edges", "method": {"name": "r²SCAN with spin–orbit coupling", "program": "dft", "known_error": "In our tests on 11 semiconductors with no atom heavier than tellurium, r²SCAN's split-off energies were typically 5% under the measured ones (in Carrier and Wei, arXiv:cond-mat/0403409), while its gaps are usually too narrow, and its spin splittings have had only one test against measurement (Sakano et al., arXiv:1205.3005)."}, "notes": ["The bands, and so the gap, were made self-consistent with spin–orbit coupling, with no atom moved.", "The crystal has an inversion, which with time reversal keeps every level twofold, so no band's spins are split.", "Coordinates of k are in the reciprocal axes of the conventional cell."], "caution": "The crystal's structure or ground state is in some doubt; see the notes after the results.", "structure": {"cell": {"a": 6.297, "b": 9.748, "c": 11.407, "alpha": 74.2, "beta": 81.11, "gamma": 72.31}, "sites": [["N", "2i", 0.4118, 0.1509, 0.1343], ["N", "2i", 0.4464, 0.2302, 0.5246], ["H", "2i", 0.0559, 0.1534, 0.3341], ["H", "2i", 0.0998, 0.7369, 0.4849], ["H", "2i", 0.1658, 0.3097, 0.6314], ["H", "2i", 0.141, 0.6426, 0.2587], ["H", "2i", 0.1531, 0.4741, 0.129], ["H", "2i", 0.1378, 0.6939, 0.853], ["H", "2i", 0.15, 0.527, 0.7204], ["H", "2i", 0.3164, 0.785, 0.9704], ["H", "2i", 0.2941, 0.8547, 0.5924], ["H", "2i", 0.3188, 0.9387, 0.7589], ["H", "2i", 0.4174, 0.3228, 0.9794], ["H", "2i", 0.4831, 0.9587, 0.2727], ["H", "2i", 0.4867, 0.6401, 0.3378], ["Ni", "1a", 0, 0, 0], ["C", "2i", 0.0781, 0.2362, 0.4878], ["C", "2i", 0.1645, 0.1753, 0.3878], ["C", "2i", 0.2259, 0.2619, 0.5527], ["C", "2i", 0.2712, 0.1043, 0.09], ["C", "2i", 0.2989, 0.567, 0.2364], ["C", "2i", 0.3056, 0.473, 0.1632], ["C", "2i", 0.2959, 0.6206, 0.8271], ["C", "2i", 0.3032, 0.5264, 0.7531], ["C", "2i", 0.3938, 0.142, 0.3565], ["C", "2i", 0.502, 0.0707, 0.2526], ["C", "2i", 0.4939, 0.5669, 0.2799], ["C", "2i", 0.5259, 0.1715, 0.4287], ["C", "2i", 0.4886, 0.7316, 0.9399], ["C", "2i", 0.5082, 0.3768, 0.1324], ["S", "2i", 0.1546, 0.9639, 0.1687], ["S", "2i", 0.1769, 0.1724, 0.9463]], "relaxed_in": "r²SCAN+rVV10", "starting_structure": "a measured one from the Crystallography Open Database"}, "values": {"r²SCAN_gap_without_the_coupling_eV": 1.87, "r²SCAN_gap_with_the_coupling_eV": 1.86, "valence_top_at": "zone-boundary point k = (0, 0.5, 0.5)", "conduction_bottom_at": "zone-boundary point k = (0.5, 0, 0.5)", "valence_spin_splitting_meV": 0, "valence_spin_splitting_coefficient_α_eV_Å": 0, "conduction_spin_splitting_meV": 0, "conduction_spin_splitting_coefficient_α_eV_Å": 0}, "ground_state": {"method": "r²SCAN+rVV10", "program": "dft", "energy_above_hull_meV_per_atom": 195, "magnetic_order": "none"}, "notes_on_the_results": {"notes": ["Without the coupling, neither edge is a threefold level that lies clear of the other bands, so no split-off energy is given.", "The remaining notes are on the crystal's structure and ground state.", "Its volume ends 7% smaller than in the measured structure from which it began. The calculation leaves out thermal and zero-point expansion.", "In our tests on crystals of molecules, so narrow a gap in r²SCAN+rVV10 was typically 40 to 50% narrower than HSE06's."]}, "run_times": {"this_property": ["r²SCAN single point, 2 runs (63 atoms): 19 s (24 k-points) and 33 s (72 k-points) on 16 vCPUs (Intel Xeon).", "r²SCAN single point with band energies, 2 runs (63 atoms, 24 k-points): 19 s (bands at 22 k-points) and 26 s (bands at 54 k-points) on 16 vCPUs (Intel Xeon).", "r²SCAN+SOC single point with band energies (63 atoms, 24 k-points, with a search for the band edges over many further k-points): 21 s on 16 vCPUs (AMD EPYC).", "Together these used 31 vCPU-minutes."]}}